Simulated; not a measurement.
{"formula": "AgRh2S4", "space_group": "Fd-3m", "property": "plasma frequency and Fermi velocity", "method": {"name": "r²SCAN", "program": "The DFT code and BoltzTraP2 26.3.1", "known_error": "In our tests on 28 metals, its plasma frequencies missed the measured ones by 13% in the median and were mostly too high, most of all in the magnets Fe and FeSn, at 1.7 and 2.6 times the measured."}, "notes": ["BoltzTraP2 interpolated the bands from 35 irreducible k-points. The sums over the Fermi surface are at 300 K, without spin–orbit coupling. The plasma frequency is Drude's, unscreened. All electrons are taken to have one mean free path λ, which isn't calculated. Correlations that make electrons heavier are left out."], "values": {"plasma_frequency_eV": 1.86, "rms_fermi_velocity_1e5_m_per_s": 1.64, "resistivity_times_mean_free_path_1e-16_ohm_m2": 25.3}, "structure": {"origin_choice": 2, "cell": {"a": 10.089}, "sites": [["Ag", "8a", 0.125, 0.125, 0.125], ["Rh", "16d", 0.5, 0.5, 0.5], ["S", "32e", 0.2658, 0.2658, 0.2658]], "relaxed_in": "r²SCAN", "starting_structure": "a calculated one, made by putting other elements into a structure from the Materials Project or the Crystallography Open Database and relaxing it with the learned potential PET-OMat"}, "ground_state": {"method": "r²SCAN", "program": "dft", "energy_above_hull_meV_per_atom": 17, "magnetic_order": "none"}, "notes_on_the_results": {"notes": ["On their own k-mesh, these sums have 0.90 states per eV and atom at the Fermi level."]}, "run_times": {"this_property": ["r²SCAN single point with band energies, 2 runs (14 atoms, 6×6×6 k-mesh): 13 s (bands at 20 k-points) and 15 s (bands at 35 k-points) on 4 vCPUs (AMD EPYC).", "r²SCAN single point with band energies (14 atoms, 6×6×6 k-mesh, bands at 320 k-points): 27 s on 16 vCPUs (AMD EPYC).", "BoltzTraP2, band interpolation and Boltzmann transport, 2 runs (14 atoms, 6 bands): 3 s (20 irreducible k-points) and 4 s (35 irreducible k-points) on 4 vCPUs (AMD EPYC).", "Together these used 9.5 vCPU-minutes."]}}